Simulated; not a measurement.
{"formula": "Zr2Mo3Cr", "space_group": "R-3m", "property": "relaxed structure and formation energy", "method": {"name": "r²SCAN", "program": "dft", "known_error": "On magnetic metals in our tests, it missed measured formation enthalpies by 0.08 eV per atom and volumes by 2% on average. Its competing phases and elements may have used any of our builds. Put on one zero, their energies agreed within 0.13 meV per atom in nine of ten, but about one magnetic run in fifty ended in another state."}, "notes": ["A learned potential took the relaxation's first steps, and DFT finished it. No distortion of lower symmetry was looked for, except any that an order of spins or orbitals brings, so the crystal may be unstable against one.", "The hull is built from a list of measured and predicted phases of these elements, in the same method. Most of those were relaxed by a learned potential and then loosely by DFT, which in a few left the potential's cell as it was.", "In our tests the cohesive energies of 22 transition metals missed by 0.4 eV per atom on average, and a compound carries its elements' errors in proportion.", "The states at the Fermi level are averaged over about 0.1 eV.", "The formation energy is relative to ω-Zr (lower in r²SCAN than its usual form), bcc Mo and antiferromagnetic bcc Cr.", "Our list of phases has no other structure of this formula, so none was compared.", "r²SCAN puts the magnetic metals Cr, Fe and Co too low in energy beside many of their compounds, so one that has been made can seem unstable, most of all where that element is among its competing phases. In our tests, the formation energies of CoSb, Co₂P, Zr₂Co, HfCo₂, FeGe, FeSi and Cr₃Si lay about 0.1 to 0.2 eV per atom above measured ones, but those of Pt's alloys with Cr or Fe (CrPt₃, FePt, FePt₃ and Fe₃Pt) lay about as far below.", "r²SCAN can give a metal moments that are too large, or that the real one lacks, and can choose the wrong order."], "structure": {"cell": {"a": 5.25, "c": 13.356}, "sites": [["Zr", "6c", 0, 0, 0.3753], ["Mo", "9d", 0.5, 0, 0.5], ["Cr", "3a", 0, 0, 0]], "relaxed_in": "r²SCAN", "before_relaxation": {"source": "a calculated one from the Alexandria database", "space_group": "R-3m", "cell": {"a": 5.348, "c": 12.825}, "sites": [["Zr", "6c", 0, 0, 0.3743], ["Mo", "9d", 0.5, 0, 0.5], ["Cr", "3a", 0, 0, 0]]}}, "values": {"formation_energy_eV_per_atom": -0.063, "energy_above_hull_meV_per_atom": 35, "cohesive_energy_eV_per_atom": 5.36, "band_gap_eV": 0.0, "states_at_fermi_level_per_eV_per_atom": 0.56, "unenhanced_sommerfeld_coefficient_mJ_per_K2_per_mol_of_atoms": 1.32, "density_g_per_cm3": 8.16, "volume_Å3_per_atom": 17.71, "magnetic_order": "antiferromagnetic", "kind_of_order_is_decided_in_this_method": true, "net_moment_μB_per_formula_unit": 0.0, "dimensions_of_bonding": 3, "is_polar": false, "nearest_neighbours_Å": {"Mo–Mo": 2.63, "Mo–Cr": 2.69, "Zr–Cr": 3.08}, "neighbours": {"Zr": "3 Cr at 3.08 Å, 9 Mo (6 at 3.11 and 3 at 3.17 Å) and 4 Zr (3 at 3.23 and 1 at 3.33 Å)", "Mo": "4 Mo at 2.63 Å, 2 Cr at 2.69 Å and 6 Zr (4 at 3.11 and 2 at 3.17 Å) [icosahedron]", "Cr": "6 Mo at 2.69 Å and 6 Zr at 3.08 Å [icosahedron]"}, "lowest_mixture_of_other_formulas": [{"formula": "ZrMo2", "space_group": "Fd-3m", "share_of_atoms": 0.75, "formation_energy_eV_per_atom": -0.13, "structure_is_from": "the Materials Project"}, {"formula": "Cr", "share_of_atoms": 0.167}, {"formula": "Zr", "share_of_atoms": 0.083}], "energy_above_that_mixture_meV_per_atom": 35}, "run_times": {"relaxation_and_ground_state": ["The learned potential PET-OMat, first guess at the structure, which DFT may not use (6 atoms): 7 s on 4 vCPUs (AMD EPYC).", "r²SCAN single point, 14 runs: from 7 s (6 atoms, 432 k-points, light settings) to 30 s (6 atoms, 1,024 k-points, spin-polarised) on 4 vCPUs (AMD EPYC), summing to 3.5 min.", "r²SCAN single point, 6 runs (12 atoms, spin-polarised): from 8 s (242 k-points, light settings) to 18 s (500 k-points) on 16 vCPUs (AMD EPYC), summing to 82 s.", "r²SCAN relaxation (6 atoms, 7×7×7 k-mesh, 5 steps): 12 s on 4 vCPUs (AMD EPYC).", "r²SCAN relaxation, 5 runs: from 8 s (6 atoms, 1,024 k-points, 4 steps) to 19 s (6 atoms, 7×7×7 k-mesh, spin-polarised, 9 steps) on 16 vCPUs (AMD EPYC), summing to 72 s.", "r²SCAN single point (6 atoms, 432 k-points, spin-polarised, light settings): 20 s on 4 vCPUs (AMD EPYC).", "r²SCAN single point with band energies (12 atoms, 500 k-points, bands at 150 k-points, spin-polarised): 26 s on 16 vCPUs (AMD EPYC).", "Together these used 65 vCPU-minutes."]}}